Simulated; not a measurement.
{"material": "amorphous Hf₀.₅Ti₀.₅O₁.₂₂N₀.₅₂ on Si", "family": "amorphous insulators on silicon, germanium and other cubic channels", "design": {"channel": "Si", "host": "Hf", "guest": "Ti", "share": 0.5, "nitrogen": 0.3}, "what": "one periodic stack of amorphous Hf₀.₅Ti₀.₅O₁.₂₂N₀.₅₂ and Si(001), with two interfaces", "formula": "Hf21Ti21N26O61Si88", "method": "A stack is periodic, with two abrupt interfaces on Si(001), and has no native oxide, interlayer, hydrogen or fixed charge. The insulator has just enough extra anions to take the electrons of the faces' cut bonds. The insulator was melted and quenched between the faces by the learned potential PET-MAD, with every mass set to 25 u, under restraints that keep the channel whole, its back bonds free of anions, the anions apart and the film unpolarised. Then r²SCAN relaxed it for up to about eight steps at one k-point, with the channel's inner planes held, and lined up the two sides by the potentials at their atoms. The insulator's edges are medians over 6 cells of the glass alone, which PET-MAD quenched and r²SCAN relaxed. They are from PBE0 with 1/ε∞ of exact exchange, in one snapshot of PET-MAD's zero-point and 300 K vibrations. The channel's edges are HSE06's at r²SCAN's lattice, with the valence edge raised as spin–orbit coupling raises r²SCAN's. The code is our DFT code, but for the channel's lattice and spin–orbit shift and the glass's ε∞, which are VASP's.", "check_against_measurements": {"summary": "This method failed its check, against internal photoemission from one group on 12 channels and photoemission from seven groups on silicon. Between channels, a change in the insulator's conduction edge over the channel's valence edge was 0.68 eV off (root mean square), where 0.5 was allowed and predicting no change gives 0.70. A change of insulator was 0.69 eV off for electrons, against 0.64, and 0.87 for holes, against 0.92. Without silica, both were about twice as far off as predicting no change. Against internal photoemission, the conduction edges of insulators other than silica lay 0.5 eV too low on silicon, on average, and 0.5 eV too high on germanium. Barriers for holes were 0.7 eV too high on average, and Al₂O₃'s and HfO₂'s on silicon 0.9 to 2.3 eV too high. Nine of the alloy channels weren't compared, SiGe among them. The channel's gap, which the barrier for electrons subtracts, is unchecked, as are the density, the permittivity and the bonds.", "properties": {}}, "caveats": ["The potential feels no long-range field, and it sets where the ions near the interface end up, and so the interface's dipole. Melting eight pairs again in r²SCAN moved their mean barriers by up to 0.7 eV, and the standard errors leave that out.", "A stack has a gap if r²SCAN gives it over 0.3 eV at its one k-point. The others are averaged in, and the mean is unsound if they are the majority.", "By our own rule, a cell is partly crystallised if its cations' strongest Bragg peak is over half a perfect crystal's. Glassy ones have 0.15 to 0.4 of it, and some lie between.", "The hybrid's gaps of these glasses can miss those of real films by about 2 eV either way. Silica's is 9.9 eV against a measured 8.9 (Afanas'ev and Stesmans, 2000)."], "against_photoemission": "This very pair wasn't compared. In the check's Al₂Hf₂O₇ on Si, the insulator's conduction edge over the channel's valence edge is 0.76 eV below one group's measured value, and the barrier for holes is 1.77 eV above one group's measured value. In the check's HfO₂ on Si, the insulator's conduction edge over the channel's valence edge is 0.65 eV below the median of 3 series of measurements (whose values span 0.1 eV), and the barrier for holes is 1.12 eV above the median of 6 series of measurements (whose values span 0.6 eV). In the check's Hf₀.₇Si₀.₃O₂ on Si, the insulator's conduction edge over the channel's valence edge is 0.37 eV below the median of 2 series of measurements (whose values span 0.5 eV), and the barrier for holes is 1.20 eV above the median of 2 series of measurements (whose values span 0.6 eV). In the check's Hf₀.₉Si₀.₁O₂ on Si, the insulator's conduction edge over the channel's valence edge is 0.25 eV below one group's measured value, and the barrier for holes is 0.63 eV above one group's measured value. In the check's TiO₂ on Si, the barrier for holes is 1.13 eV above one group's measured value. Nitrogen moves the valence edge, and this design may miss by another amount.", "this_stack": {"electron_barrier_ev": null, "hole_barrier_ev": null, "r2scan_gap_at_one_k_point_ev": 0.108}, "mean_of_all_stacks": {"electron_barrier_ev": null, "hole_barrier_ev": null, "percent_with_a_gap": 40.0}, "partly_crystallised": false, "strongest_bragg_peak_of_the_cations": 0.241, "mean_atom_of_the_channel_faces": {"bonds_to_insulator_anions": 2.0, "bonds_to_insulator_cations": 0.125, "bonds_along_the_face": 0.0, "share_with_under_four_bonds": 0.0}, "largest_force_left_ev_angstrom": 0.817, "quench_ps": 14.1, "structure_from_learned_potential": {"lattice_angstrom": [[10.88, 0.0, 0.0], [0.0, 10.88, 0.0], [0.0, 0.0, 29.051]], "sites_fractional": [["Si", 0.9705, 0.9975, 0.4797], ["Si", 0.2799, 0.2497, 0.4695], ["Si", 0.9768, 0.4847, 0.4642], ["Si", 0.2707, 0.7864, 0.4818], ["Si", 0.4836, 0.9779, 0.4675], ["Si", 0.768, 0.2822, 0.4629], ["Si", 0.4831, 0.4672, 0.4709], ["Si", 0.7628, 0.7873, 0.4698], ["Si", 0.1291, 0.3685, 0.425], ["Si", 0.3784, 0.118, 0.4191], ["Si", 0.1262, 0.8878, 0.4309], ["Si", 0.3679, 0.6278, 0.4316], ["Si", 0.6253, 0.3843, 0.4175], ["Si", 0.8752, 0.127, 0.4236], ["Si", 0.6262, 0.8804, 0.4182], ["Si", 0.8704, 0.6356, 0.4233], ["Si", 0.0031, 0.2486, 0.3761], ["Si", 0.2455, 0.9977, 0.3757], ["Si", 0.0058, 0.7573, 0.3785], ["Si", 0.251, 0.5017, 0.3783], ["Si", 0.5023, 0.2493, 0.374], ["Si", 0.7524, 0.0052, 0.374], ["Si", 0.4962, 0.7448, 0.3777], ["Si", 0.7525, 0.5093, 0.3736], ["Si", 0.125, 0.125, 0.3277], ["Si", 0.375, 0.375, 0.3277], ["Si", 0.125, 0.625, 0.3277], ["Si", 0.375, 0.875, 0.3277], ["Si", 0.625, 0.125, 0.3277], ["Si", 0.875, 0.375, 0.3277], ["Si", 0.625, 0.625, 0.3277], ["Si", 0.875, 0.875, 0.3277], ["Si", 0.0, 0.0, 0.2809], ["Si", 0.25, 0.25, 0.2809], ["Si", 0.0, 0.5, 0.2809], ["Si", 0.25, 0.75, 0.2809], ["Si", 0.5, 0.0, 0.2809], ["Si", 0.75, 0.25, 0.2809], ["Si", 0.5, 0.5, 0.2809], ["Si", 0.75, 0.75, 0.2809], ["Si", 0.125, 0.375, 0.2341], ["Si", 0.375, 0.125, 0.2341], ["Si", 0.125, 0.875, 0.2341], ["Si", 0.375, 0.625, 0.2341], ["Si", 0.625, 0.375, 0.2341], ["Si", 0.875, 0.125, 0.2341], ["Si", 0.625, 0.875, 0.2341], ["Si", 0.875, 0.625, 0.2341], ["Si", 0.0, 0.25, 0.1872], ["Si", 0.25, 0.0, 0.1872], ["Si", 0.0, 0.75, 0.1872], ["Si", 0.25, 0.5, 0.1872], ["Si", 0.5, 0.25, 0.1872], ["Si", 0.75, 0.0, 0.1872], ["Si", 0.5, 0.75, 0.1872], ["Si", 0.75, 0.5, 0.1872], ["Si", 0.125, 0.125, 0.1404], ["Si", 0.375, 0.375, 0.1404], ["Si", 0.125, 0.625, 0.1404], ["Si", 0.375, 0.875, 0.1404], ["Si", 0.625, 0.125, 0.1404], ["Si", 0.875, 0.375, 0.1404], ["Si", 0.625, 0.625, 0.1404], ["Si", 0.875, 0.875, 0.1404], ["Si", 0.9999, 0.9918, 0.0907], ["Si", 0.2539, 0.2517, 0.0933], ["Si", 0.9947, 0.5035, 0.0943], ["Si", 0.2497, 0.7498, 0.09], ["Si", 0.4932, 0.0069, 0.0926], ["Si", 0.7501, 0.2511, 0.0937], ["Si", 0.4973, 0.4962, 0.0908], ["Si", 0.7519, 0.7534, 0.0927], ["Si", 0.1217, 0.3775, 0.0513], ["Si", 0.3785, 0.1373, 0.0413], ["Si", 0.1279, 0.8722, 0.0381], ["Si", 0.3661, 0.6153, 0.0422], ["Si", 0.6292, 0.3715, 0.0435], ["Si", 0.862, 0.1153, 0.0479], ["Si", 0.619, 0.8786, 0.049], ["Si", 0.8777, 0.6286, 0.0441], ["Si", 0.0106, 0.2292, 0.01], ["Si", 0.231, 0.0342, 0.9948], ["Si", 0.0228, 0.7166, 0.991], ["Si", 0.2248, 0.4947, 0.9941], ["Si", 0.5352, 0.2332, 0.9887], ["Si", 0.7105, 0.0207, 0.997], ["Si", 0.5151, 0.7344, 0.0031], ["Si", 0.7259, 0.5285, 0.9997], ["N", 0.4479, 0.8213, 0.8541], ["Ti", 0.8012, 0.8406, 0.6354], ["Hf", 0.1941, 0.6012, 0.666], ["O", 0.1919, 0.7673, 0.5298], ["Hf", 0.553, 0.859, 0.5486], ["Hf", 0.4584, 0.939, 0.9101], ["O", 0.1102, 0.4657, 0.7774], ["N", 0.5177, 0.2092, 0.5927], ["O", 0.6939, 0.1516, 0.8212], ["Hf", 0.821, 0.8459, 0.9073], ["Ti", 0.0003, 0.0139, 0.8148], ["O", 0.0798, 0.6908, 0.7236], ["O", 0.4766, 0.8133, 0.9578], ["O", 0.5515, 0.0267, 0.5157], ["N", 0.3799, 0.4733, 0.7905], ["N", 0.5595, 0.9391, 0.7639], ["O", 0.9416, 0.5117, 0.8793], ["O", 0.8739, 0.3818, 0.4784], ["O", 0.8851, 0.4651, 0.6719], ["Ti", 0.5241, 0.3318, 0.782], ["Hf", 0.628, 0.0799, 0.6279], ["O", 0.6253, 0.6063, 0.7075], ["Ti", 0.6497, 0.7734, 0.73], ["Hf", 0.9148, 0.3247, 0.6223], ["O", 0.4291, 0.0943, 0.8672], ["O", 0.3082, 0.4793, 0.6305], ["N", 0.0216, 0.1411, 0.6238], ["O", 0.0355, 0.8762, 0.7744], ["Ti", 0.8582, 0.5392, 0.8198], ["N", 0.2069, 0.7937, 0.6561], ["Ti", 0.8198, 0.2288, 0.7809], ["N", 0.3344, 0.9708, 0.6933], ["O", 0.6867, 0.7392, 0.8869], ["N", 0.9941, 0.0683, 0.5333], ["Hf", 0.0877, 0.3333, 0.8332], ["N", 0.2788, 0.2111, 0.6077], ["Ti", 0.9154, 0.0859, 0.7048], ["O", 0.9161, 0.3156, 0.9787], ["O", 0.3716, 0.6562, 0.6915], ["O", 0.7589, 0.4864, 0.9464], ["Hf", 0.4029, 0.8366, 0.6501], ["O", 0.4738, 0.9707, 0.6044], ["O", 0.1565, 0.7252, 0.8699], ["O", 0.9724, 0.6725, 0.8147], ["Hf", 0.6445, 0.3372, 0.5654], ["N", 0.1248, 0.6028, 0.9699], ["O", 0.9074, 0.3835, 0.7996], ["Hf", 0.1821, 0.8656, 0.7263], ["O", 0.428, 0.1907, 0.7751], ["O", 0.5371, 0.4781, 0.5258], ["N", 0.9597, 0.7458, 0.9364], ["O", 0.2827, 0.5112, 0.5398], ["O", 0.2705, 0.274, 0.8612], ["O", 0.3176, 0.9848, 0.7797], ["N", 0.9127, 0.2571, 0.7181], ["Ti", 0.9647, 0.4276, 0.7287], ["Ti", 0.122, 0.1955, 0.5632], ["O", 0.6189, 0.6314, 0.9881], ["Ti", 0.3694, 0.4407, 0.8543], ["O", 0.6826, 0.328, 0.763], ["N", 0.5509, 0.4505, 0.6207], ["O", 0.3056, 0.0208, 0.9442], ["Hf", 0.1593, 0.6366, 0.81], ["Hf", 0.7166, 0.5335, 0.6437], ["O", 0.2755, 0.7498, 0.7746], ["N", 0.5238, 0.3345, 0.8488], ["O", 0.9665, 0.1807, 0.8193], ["Hf", 0.2001, 0.0909, 0.6555], ["Ti", 0.5636, 0.6793, 0.8503], ["O", 0.6918, 0.2493, 0.5086], ["O", 0.7763, 0.1872, 0.6009], ["Hf", 0.2586, 0.3616, 0.7416], ["O", 0.2811, 0.2272, 0.6944], ["Ti", 0.4664, 0.5637, 0.732], ["N", 0.4042, 0.8622, 0.4968], ["Hf", 0.2061, 0.2429, 0.9286], ["Hf", 0.4201, 0.3112, 0.6477], ["O", 0.5282, 0.6971, 0.7796], ["Hf", 0.1269, 0.823, 0.5916], ["Ti", 0.4508, 0.0567, 0.7319], ["O", 0.2318, 0.9811, 0.5961], ["O", 0.7941, 0.9421, 0.9613], ["Ti", 0.3722, 0.1133, 0.5693], ["N", 0.9498, 0.876, 0.6075], ["O", 0.1038, 0.625, 0.6053], ["O", 0.7546, 0.2959, 0.8921], ["O", 0.576, 0.8429, 0.6783], ["N", 0.2599, 0.1704, 0.5199], ["N", 0.6068, 0.1049, 0.9634], ["N", 0.8485, 0.0497, 0.7634], ["Hf", 0.6049, 0.1743, 0.8845], ["O", 0.0306, 0.5537, 0.5096], ["O", 0.7067, 0.9362, 0.59], ["Ti", 0.922, 0.7372, 0.7523], ["O", 0.7944, 0.0199, 0.6646], ["O", 0.6735, 0.758, 0.5139], ["O", 0.8661, 0.5694, 0.7524], ["O", 0.1254, 0.4397, 0.696], ["N", 0.2727, 0.3897, 0.9559], ["O", 0.6392, 0.982, 0.8793], ["Ti", 0.4205, 0.8424, 0.7937], ["Ti", 0.8966, 0.3628, 0.9194], ["N", 0.4456, 0.401, 0.7146], ["N", 0.0572, 0.3536, 0.5743], ["O", 0.4508, 0.7298, 0.5893], ["O", 0.1917, 0.4978, 0.8572], ["O", 0.7645, 0.7962, 0.7829], ["N", 0.0419, 0.2936, 0.9005], ["O", 0.8808, 0.9439, 0.8519], ["O", 0.699, 0.5398, 0.8392], ["O", 0.19, 0.2345, 0.7844], ["O", 0.7383, 0.6941, 0.6164], ["Hf", 0.6213, 0.4464, 0.8977], ["O", 0.8694, 0.8848, 0.4879], ["Ti", 0.9069, 0.0475, 0.589], ["Ti", 0.1247, 0.508, 0.5575], ["Ti", 0.0665, 0.6293, 0.9076], ["O", 0.0795, 0.0196, 0.7058], ["O", 0.8176, 0.7811, 0.7005], ["O", 0.532, 0.312, 0.9388], ["Ti", 0.2951, 0.1223, 0.8234], ["Hf", 0.4268, 0.5473, 0.5805], ["N", 0.4764, 0.5629, 0.8824], ["Hf", 0.7111, 0.9696, 0.8083], ["N", 0.1194, 0.1418, 0.9818], ["N", 0.7891, 0.4291, 0.5913], ["O", 0.3877, 0.3531, 0.4758], ["O", 0.1545, 0.0432, 0.8419], ["O", 0.5309, 0.1452, 0.6841]]}, "structure_after_r2scan": {"lattice_angstrom": [[10.88, 0.0, 0.0], [0.0, 10.88, 0.0], [0.0, 0.0, 29.051]], "sites_fractional": [["Si", 0.9766, 0.9968, 0.4768], ["Si", 0.284, 0.2546, 0.4668], ["Si", 0.9764, 0.485, 0.4617], ["Si", 0.2741, 0.7873, 0.4803], ["Si", 0.483, 0.9832, 0.4649], ["Si", 0.7696, 0.2835, 0.4617], ["Si", 0.483, 0.4726, 0.4674], ["Si", 0.7673, 0.7895, 0.4686], ["Si", 0.1295, 0.3702, 0.424], ["Si", 0.3783, 0.121, 0.4168], ["Si", 0.1291, 0.8873, 0.43], ["Si", 0.368, 0.6307, 0.4302], ["Si", 0.6275, 0.3856, 0.4166], ["Si", 0.8761, 0.1275, 0.4232], ["Si", 0.6282, 0.8831, 0.4182], ["Si", 0.8706, 0.6368, 0.4222], ["Si", 0.0034, 0.2492, 0.3755], ["Si", 0.2458, 0.998, 0.3745], ["Si", 0.0065, 0.7577, 0.3777], ["Si", 0.2521, 0.5022, 0.3775], ["Si", 0.5041, 0.2514, 0.373], ["Si", 0.7538, 0.0059, 0.3734], ["Si", 0.498, 0.7471, 0.3771], ["Si", 0.7538, 0.5101, 0.3727], ["Si", 0.125, 0.125, 0.3277], ["Si", 0.375, 0.375, 0.3277], ["Si", 0.125, 0.625, 0.3277], ["Si", 0.375, 0.875, 0.3277], ["Si", 0.625, 0.125, 0.3277], ["Si", 0.875, 0.375, 0.3277], ["Si", 0.625, 0.625, 0.3277], ["Si", 0.875, 0.875, 0.3277], ["Si", 0.0, 0.0, 0.2809], ["Si", 0.25, 0.25, 0.2809], ["Si", 0.0, 0.5, 0.2809], ["Si", 0.25, 0.75, 0.2809], ["Si", 0.5, 0.0, 0.2809], ["Si", 0.75, 0.25, 0.2809], ["Si", 0.5, 0.5, 0.2809], ["Si", 0.75, 0.75, 0.2809], ["Si", 0.125, 0.375, 0.2341], ["Si", 0.375, 0.125, 0.2341], ["Si", 0.125, 0.875, 0.2341], ["Si", 0.375, 0.625, 0.2341], ["Si", 0.625, 0.375, 0.2341], ["Si", 0.875, 0.125, 0.2341], ["Si", 0.625, 0.875, 0.2341], ["Si", 0.875, 0.625, 0.2341], ["Si", 0.0, 0.25, 0.1872], ["Si", 0.25, 0.0, 0.1872], ["Si", 0.0, 0.75, 0.1872], ["Si", 0.25, 0.5, 0.1872], ["Si", 0.5, 0.25, 0.1872], ["Si", 0.75, 0.0, 0.1872], ["Si", 0.5, 0.75, 0.1872], ["Si", 0.75, 0.5, 0.1872], ["Si", 0.125, 0.125, 0.1404], ["Si", 0.375, 0.375, 0.1404], ["Si", 0.125, 0.625, 0.1404], ["Si", 0.375, 0.875, 0.1404], ["Si", 0.625, 0.125, 0.1404], ["Si", 0.875, 0.375, 0.1404], ["Si", 0.625, 0.625, 0.1404], ["Si", 0.875, 0.875, 0.1404], ["Si", 0.001, 0.9908, 0.0912], ["Si", 0.2562, 0.2494, 0.0934], ["Si", 0.9975, 0.5007, 0.0948], ["Si", 0.2512, 0.7479, 0.0904], ["Si", 0.4958, 0.0046, 0.0928], ["Si", 0.752, 0.2498, 0.0942], ["Si", 0.4983, 0.4952, 0.0911], ["Si", 0.7527, 0.7516, 0.0936], ["Si", 0.124, 0.3745, 0.0515], ["Si", 0.3805, 0.1335, 0.0411], ["Si", 0.1297, 0.8712, 0.0387], ["Si", 0.3666, 0.6128, 0.0421], ["Si", 0.6302, 0.369, 0.0441], ["Si", 0.8644, 0.1145, 0.0484], ["Si", 0.6207, 0.8752, 0.0494], ["Si", 0.8776, 0.6255, 0.0456], ["Si", 0.0156, 0.2253, 0.0108], ["Si", 0.234, 0.0301, 0.9949], ["Si", 0.0214, 0.7159, 0.9948], ["Si", 0.225, 0.492, 0.9948], ["Si", 0.5383, 0.2285, 0.9902], ["Si", 0.7149, 0.0163, 0.999], ["Si", 0.5185, 0.7288, 0.0043], ["Si", 0.7289, 0.5244, 0.0008], ["N", 0.4528, 0.8087, 0.8542], ["Ti", 0.8108, 0.841, 0.6335], ["Hf", 0.1841, 0.5895, 0.6659], ["O", 0.198, 0.7682, 0.5296], ["Hf", 0.5562, 0.8644, 0.5446], ["Hf", 0.4593, 0.9288, 0.9107], ["O", 0.1194, 0.4616, 0.7747], ["N", 0.5319, 0.2244, 0.5932], ["O", 0.7018, 0.1365, 0.8231], ["Hf", 0.8179, 0.8423, 0.9093], ["Ti", 0.0081, 0.0008, 0.8163], ["O", 0.0712, 0.6931, 0.7176], ["O", 0.4807, 0.8058, 0.958], ["O", 0.5476, 0.036, 0.5137], ["N", 0.4037, 0.4493, 0.7905], ["N", 0.5664, 0.9214, 0.7649], ["O", 0.9457, 0.5128, 0.8801], ["O", 0.8755, 0.3825, 0.4785], ["O", 0.8775, 0.4453, 0.6713], ["Ti", 0.5393, 0.3111, 0.7832], ["Hf", 0.6444, 0.0855, 0.6251], ["O", 0.6275, 0.6026, 0.7055], ["Ti", 0.6483, 0.7681, 0.7284], ["Hf", 0.9201, 0.3241, 0.6167], ["O", 0.4372, 0.0811, 0.8658], ["O", 0.3102, 0.4803, 0.6273], ["N", 0.038, 0.1441, 0.619], ["O", 0.0409, 0.8703, 0.7737], ["Ti", 0.8635, 0.5306, 0.8196], ["N", 0.231, 0.7734, 0.6565], ["Ti", 0.8306, 0.2149, 0.7841], ["N", 0.3319, 0.978, 0.6932], ["O", 0.6919, 0.7286, 0.8856], ["N", 0.0089, 0.0693, 0.53], ["Hf", 0.1028, 0.3244, 0.8306], ["N", 0.291, 0.2065, 0.6043], ["Ti", 0.9173, 0.0726, 0.7078], ["O", 0.9271, 0.3119, 0.9771], ["O", 0.3329, 0.5834, 0.7092], ["O", 0.7649, 0.4807, 0.9475], ["Hf", 0.3974, 0.8629, 0.6426], ["O", 0.4853, 0.9874, 0.5994], ["O", 0.1583, 0.7113, 0.8721], ["O", 0.9762, 0.6655, 0.8126], ["Hf", 0.6421, 0.3568, 0.5599], ["N", 0.1191, 0.5993, 0.9727], ["O", 0.9183, 0.3755, 0.8013], ["Hf", 0.1882, 0.8611, 0.7254], ["O", 0.4467, 0.1673, 0.7746], ["O", 0.5368, 0.4916, 0.5225], ["N", 0.9577, 0.7456, 0.9395], ["O", 0.2841, 0.5174, 0.5373], ["O", 0.2788, 0.2584, 0.8617], ["O", 0.3247, 0.9704, 0.7788], ["N", 0.9193, 0.2422, 0.7221], ["Ti", 0.9633, 0.4148, 0.728], ["Ti", 0.1341, 0.1981, 0.5588], ["O", 0.6222, 0.6269, 0.9876], ["Ti", 0.3826, 0.4244, 0.8543], ["O", 0.6981, 0.3198, 0.7661], ["N", 0.5508, 0.4663, 0.6171], ["O", 0.3088, 0.0131, 0.9441], ["Hf", 0.1614, 0.6301, 0.812], ["Hf", 0.7195, 0.5322, 0.6429], ["O", 0.272, 0.7432, 0.7754], ["N", 0.5335, 0.3189, 0.8504], ["O", 0.9802, 0.1691, 0.8183], ["Hf", 0.2053, 0.0983, 0.6546], ["Ti", 0.5691, 0.6667, 0.8494], ["O", 0.693, 0.253, 0.508], ["O", 0.7975, 0.181, 0.5992], ["Hf", 0.2691, 0.3678, 0.7389], ["O", 0.2823, 0.2409, 0.6895], ["Ti", 0.4779, 0.5393, 0.7337], ["N", 0.4067, 0.8656, 0.4945], ["Hf", 0.2117, 0.2404, 0.929], ["Hf", 0.4233, 0.3263, 0.6442], ["O", 0.5287, 0.6834, 0.7796], ["Hf", 0.1349, 0.8137, 0.5921], ["Ti", 0.4657, 0.0401, 0.7306], ["O", 0.2469, 0.9635, 0.6024], ["O", 0.7999, 0.9397, 0.9631], ["Ti", 0.395, 0.1282, 0.5653], ["N", 0.9615, 0.8771, 0.6069], ["O", 0.0988, 0.6224, 0.6037], ["O", 0.7624, 0.2872, 0.8931], ["O", 0.5541, 0.8309, 0.6797], ["N", 0.2715, 0.1731, 0.5175], ["N", 0.6122, 0.1013, 0.965], ["N", 0.8512, 0.0348, 0.7654], ["Hf", 0.6159, 0.1631, 0.8875], ["O", 0.0315, 0.5583, 0.5064], ["O", 0.7116, 0.9325, 0.5903], ["Ti", 0.923, 0.7302, 0.7509], ["O", 0.8015, 0.0157, 0.6648], ["O", 0.6796, 0.7604, 0.5135], ["O", 0.871, 0.56, 0.7513], ["O", 0.1126, 0.4264, 0.6927], ["N", 0.272, 0.3921, 0.9539], ["O", 0.6468, 0.9694, 0.8826], ["Ti", 0.4231, 0.8282, 0.794], ["Ti", 0.9068, 0.3581, 0.9188], ["N", 0.4705, 0.3765, 0.7141], ["N", 0.0642, 0.355, 0.5696], ["O", 0.456, 0.7413, 0.586], ["O", 0.2091, 0.4833, 0.8523], ["O", 0.7659, 0.7824, 0.7826], ["N", 0.0502, 0.2908, 0.8974], ["O", 0.8873, 0.9316, 0.8535], ["O", 0.7053, 0.5264, 0.8391], ["O", 0.2118, 0.2344, 0.7819], ["O", 0.7553, 0.6909, 0.6166], ["Hf", 0.6296, 0.437, 0.9], ["O", 0.8748, 0.8855, 0.4873], ["Ti", 0.9254, 0.0479, 0.5861], ["Ti", 0.1253, 0.5122, 0.5538], ["Ti", 0.0593, 0.629, 0.9119], ["O", 0.0813, 0.0088, 0.7018], ["O", 0.8146, 0.7831, 0.7001], ["O", 0.5361, 0.3057, 0.9395], ["Ti", 0.3097, 0.1109, 0.822], ["Hf", 0.4266, 0.5608, 0.5771], ["N", 0.484, 0.5498, 0.8821], ["Hf", 0.7149, 0.9543, 0.8104], ["N", 0.1237, 0.1389, 0.9817], ["N", 0.7911, 0.4303, 0.5887], ["O", 0.3929, 0.3555, 0.476], ["O", 0.1652, 0.0333, 0.8393], ["O", 0.5556, 0.1163, 0.6847]]}, "definitions": "The barrier for holes is the channel's valence edge less the insulator's, and that for electrons is the insulator's conduction edge less the channel's. By our own rule, the glass's valence edge passes over one filled level for every 20 anions, which in oxides usually puts it 0.2 to 0.7 eV under the highest, and with nitrogen can put it further. Its conduction edge passes over up to as many empty levels that are spread over fewer than ten atoms.", "notes_on_the_results": {"why_null": "Most of this design's stacks have no gap, so charge can cross their interfaces and pin the line-up. The mean barriers are left null, as are those of each stack with no gap."}, "run_times": ["r²SCAN and HSE06 on the channel's crystal in our DFT code (8 atoms): 26 s on 16 vCPUs (Intel Xeon).", "melt, quench and vibrations of the glass with PET-MAD, 6 runs (104 atoms): 1,940 to 2,462 s each on 4 vCPUs (AMD EPYC).", "r²SCAN relaxation of the glass in our DFT code, 6 runs (104 atoms): 212 to 543 s each on 16 vCPUs (AMD EPYC, Intel Xeon).", "levels of the glass in our DFT code, once with HSE06 and twice with dielectric-dependent PBE0, 6 runs (104 atoms): 396 to 839 s each on 16 vCPUs (AMD EPYC, Intel Xeon).", "melt and quench of the insulator on the channel with PET-MAD, 10 runs (217 atoms): 717 to 1,630 s each on 16 vCPUs (AMD EPYC, Intel Xeon).", "r²SCAN relaxation of the stack in our DFT code, 10 runs (217 atoms): 202 to 380 s each on 16 vCPUs (Intel Xeon)."]}